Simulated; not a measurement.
{"material": "amorphous Sn₆₇Zn₃₃ oxide", "nominal_atomic_percent": {"O": 62.55, "Sn": 25.09, "Zn": 12.36}, "how_its_cells_were_made": "The learned potential PET-MAD-S 1.6 cooled 6 melts of about 100 atoms (starting temperature 3300 to 3600 K) at 72 to 230 K/ps, with its pressure corrected to DFT's, to 45% of their starting temperature, and then to 300 K in a few ps. VASP, in r²SCAN+rVV10 without spin, then relaxed each glass's atoms and volume at 0 K. Springs kept the hot anions from pairing. So fast a quench leaves more disorder than a real glass has, and the composition may really crystallise or unmix.", "cell": "Number 1 of 6. One cell's values scatter about the glass's.", "atoms_in_the_cell": {"O": 62, "Sn": 25, "Zn": 12}, "structure": {"method": "A learned potential's quench, last relaxed in r²SCAN+rVV10 by our DFT code.", "cubic_cell_side_angstrom": 10.702, "positions_angstrom": {"O": [[6.02, 0.06, 9.77], [7.43, 8.37, 10.16], [8.44, 9.9, 4.12], [8.3, 10.11, 8.55], [5.48, 0.17, 4.58], [5.95, 9.86, 1.92], [9.12, 0.23, 0.24], [5.3, 4.85, 9.99], [3.09, 0.12, 8.09], [9.44, 3.78, 5.06], [4.9, 7.86, 8.21], [6.59, 2.46, 8.69], [8.91, 4.35, 2.33], [3.44, 9.08, 3.0], [7.87, 1.26, 6.22], [6.25, 2.61, 3.93], [1.56, 2.36, 7.42], [10.03, 7.68, 8.75], [3.83, 1.3, 2.44], [9.06, 6.38, 6.18], [0.44, 4.03, 9.64], [3.18, 6.65, 0.02], [3.87, 5.68, 6.98], [9.5, 1.71, 8.49], [0.61, 9.06, 0.18], [3.56, 3.77, 4.7], [10.67, 0.9, 5.66], [6.05, 4.56, 2.09], [2.99, 4.13, 8.79], [5.51, 10.4, 7.27], [0.89, 4.68, 6.74], [8.56, 1.77, 3.03], [9.04, 8.38, 1.43], [8.26, 3.17, 10.68], [0.82, 9.18, 3.39], [6.54, 1.68, 0.93], [0.48, 1.12, 2.89], [3.48, 9.86, 0.24], [6.99, 8.2, 6.54], [2.68, 0.91, 4.81], [8.73, 4.25, 7.81], [4.04, 1.84, 10.11], [1.4, 1.21, 10.38], [8.45, 5.67, 10.13], [4.31, 7.94, 5.34], [9.65, 6.92, 3.8], [5.47, 7.24, 1.0], [9.73, 9.06, 6.2], [2.04, 8.16, 8.67], [0.22, 3.11, 1.32], [6.85, 7.82, 3.58], [4.3, 2.34, 6.69], [0.91, 4.3, 3.87], [1.17, 7.02, 5.72], [2.1, 9.31, 6.06], [1.65, 6.75, 3.02], [4.0, 5.93, 2.93], [6.41, 5.4, 5.29], [3.0, 4.03, 1.16], [6.79, 5.86, 7.95], [0.17, 6.29, 0.78], [0.49, 10.27, 8.04]], "Sn": [[9.81, 4.58, 0.45], [1.95, 10.09, 9.65], [8.34, 8.0, 5.01], [7.1, 4.39, 9.29], [2.92, 3.92, 6.76], [2.43, 8.01, 4.38], [6.48, 9.11, 8.48], [7.03, 8.23, 1.57], [0.62, 8.29, 7.22], [10.59, 5.53, 5.12], [10.51, 3.35, 7.87], [4.56, 5.41, 1.04], [4.36, 1.89, 4.41], [4.89, 1.32, 8.32], [7.8, 1.31, 9.88], [0.04, 7.65, 2.27], [4.87, 0.55, 0.87], [7.31, 3.11, 2.08], [9.37, 9.04, 10.17], [7.33, 0.86, 4.41], [9.35, 0.26, 7.05], [10.25, 2.97, 3.3], [5.55, 6.69, 6.55], [2.29, 3.04, 10.3], [1.77, 0.59, 6.53]], "Zn": [[8.7, 6.39, 8.16], [1.36, 7.05, 10.16], [5.26, 4.91, 3.92], [3.76, 8.2, 1.23], [5.26, 9.08, 3.84], [2.27, 0.14, 2.98], [2.42, 4.82, 2.91], [3.93, 9.18, 6.99], [3.92, 6.0, 8.96], [10.65, 1.16, 0.97], [10.28, 10.5, 4.04], [7.9, 4.49, 6.02]]}}, "density": {"method": "The volume that VASP's r²SCAN+rVV10 gave after the learned potential's quench.", "known_error": "It was 4% from the measured density (root mean square) in 45 oxide glasses and dense films.", "g_per_cm3": 6.43}, "thermal_conductivity": {"method": "Calculated by the harmonic theory of Allen and Feldman, in r²SCAN+rVV10 without spin, by our plane-wave PAW DFT code. That relaxed the cell's atoms again at its volume, to 0.003 eV/Å, and found its force constants by perturbation theory, at 500 eV and Γ. They were interpolated to 4×4×4 wavevectors, with the long-ranged forces of the Born charges. A mode's diffusivity sums its couplings to the others by the heat flux, and we gave that sum's delta function a Gaussian's standard deviation of 1.1 meV, which is four spacings of the lower half of the modes. The modes have Bose–Einstein statistics, and the structure is frozen at every temperature. Anharmonicity, the long free paths of sound waves, any electrons' heat and a film's interfaces are left out.", "known_error": "It usually reads low, and it failed its check on films. For about 55 bulk oxide glasses at room temperature, it gave a median 0.8 of the measured value, and 0.65 to 1.1 for eight in ten. About a quarter of those were measured as diffusivities, which we multiplied by our own heat capacities. For 19 oxide and nitride films the median was 0.8 too, but that range was 0.5 to 1.6, and it predicted the changes between one laboratory's films no better than assuming none. In–Zn and In–Ga–Zn oxides read 0.45 to 0.75, and no oxide of Hf or Zr could be checked. Other temperatures are nearly unchecked, and the cold values can be much lower still, as Si₃N₄'s was at 100 K.", "at_300_k_w_per_m_k": 0.8, "along_x_y_and_z_at_300_k_w_per_m_k": [0.909, 0.763, 0.728], "by_temperature_w_per_m_k": {"100 K": 0.425, "150 K": 0.573, "200 K": 0.677, "250 K": 0.749, "300 K": 0.8, "400 K": 0.862, "500 K": 0.896, "600 K": 0.916}}, "dielectric_response": {"method": "Perturbation theory in r²SCAN+rVV10 by our DFT code, on a shifted 2×2×2 mesh, with the ions' part from the harmonic modes at Γ. One soft mode can dominate that part in a cell.", "known_error": "These weren't themselves checked against measurements. In 356 oxide cells both constants were a median 2% above those of a method in VASP, whose static constant erred by about 25% against measured oxides. That one was 1.6 to 1.8 times too high for five of nine films with much La or Zr, and only 0.4 to 0.6 of the four highest measured constants, those of Nb₂O₅, SrTa₂O₆, LaLuO₃ and a bismuth borate.", "electronic_dielectric_constant": 4.29, "static_dielectric_constant": 13.2, "mean_born_charges_e": {"O": -2.08, "Sn": 4.09, "Zn": 2.21}}, "notes_on_the_results": {"remarks": ["2 of the 6 melts showed Bragg peaks at first, and ended amorphous only when cooled again, faster."]}, "run_times": ["r²SCAN+rVV10 relaxation, perturbation theory with a field and Allen–Feldman sums in our DFT code (99 atoms): 477 s on 16 vCPUs (AMD EPYC)."]}